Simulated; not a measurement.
{"formula": "Hg2SnGeAs4", "space_group": "I-4", "property": "Mössbauer parameters", "of": {"nucleus": "119Sn"}, "method": {"name": "r²SCAN+rVV10", "program": "dft", "known_error": "These runs use's own PAW data, which differ from the ground state's."}, "notes": ["The parameters are for atoms at rest. Velocities are for the γ ray of 23.87 keV. The splitting has the sign of eQVzz, for the excited level's tabulated quadrupole moment Q of −132 mb (Stone, IAEA, INDC(NDS)-0833, 2021).", "The isomer shift is against CaSnO₃ or SnO₂, from the density at the nucleus by a straight line that is fitted to the measured shifts of 27 sites. How well it ranks similar crystals hasn't been tested.", "Spin–orbit coupling is left out, which can move the gradients at and beside Hg and Sn. In our tests it moved some heavy elements' by next to nothing, and Bi's in Bi₂Se₃ by over half."], "caution": "The crystal's structure or ground state is in some doubt; see the notes after the results.", "values": {"sites": {"Sn": {"isomer_shift_mm_per_s": 1.88, "quadrupole_splitting_mm_per_s": 0.05, "Vzz_1e21_V_per_m2": -0.57, "asymmetry": 0, "Vzz_axis": "along c"}}}, "structure": {"cell": {"a": 6.029, "c": 11.682}, "sites": [["Hg", "2a", 0, 0, 0], ["Hg", "2c", 0, 0.5, 0.25], ["Sn", "2b", 0, 0, 0.5], ["Ge", "2d", 0, 0.5, 0.75], ["As", "8g", 0.2351, 0.2639, 0.6306]], "relaxed_in": "r²SCAN+rVV10", "starting_structure": "a calculated one from the Open Quantum Materials Database"}, "ground_state": {"method": "r²SCAN+rVV10", "program": "dft", "energy_above_hull_meV_per_atom": 38, "magnetic_order": "none"}, "notes_on_the_results": {"notes": ["By Löwdin's projections in the DFT code, Sn's valence shell holds 1.33 s and 2.22 p electrons, of which the p orbital along the axis of Vzz holds 0.74 electrons, and the two across it 0.74 each on average. These counts move charge from anions to cations, so they compare only between sites with like neighbours, and to about 0.03 electron. In our tests an imbalance of under 0.2 electron followed the gradient poorly. In a few test crystals an s electron was worth about +3.6 mm/s of shift, and a p electron −0.4.", "The remaining notes are on the crystal's structure and ground state.", "The ground state's bands, in r²SCAN+rVV10, touch or overlap only slightly, and that functional can close a real gap."]}, "run_times": {"this_property": ["r²SCAN+rVV10 single point with electric field gradients (8 atoms, 2,000 k-points): 2.5 min on 4 vCPUs (Intel Xeon).", "r²SCAN+rVV10 single point with electric field gradients on a coarser k-mesh as a check (8 atoms, 864 k-points): 74 s on 4 vCPUs (Intel Xeon).", "r²SCAN+rVV10 single point (8 atoms, 200 k-points): 29 s on 4 vCPUs (AMD EPYC).", "Together these used 17 vCPU-minutes."]}}